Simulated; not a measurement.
{"formula": "La2Ir3AuAs4", "space_group": "P-4m2", "property": "magnetic ground state among collinear orders", "method": {"name": "r²SCAN", "program": "dft", "known_error": "On metals with no moment on V to Ni or in an f shell in our tests, it told rightly whether a magnet has a net moment or is an antiferromagnet in 4 of 7, gave moments to 7 of 18 that have no magnetic order, and made weak magnets' moments several times too large. Its competing phases and elements may have used any of our builds. Put on one zero, their energies agreed within 0.13 meV per atom in nine of ten, but about one magnetic run in fifty ended in another state."}, "notes": ["The moments are spins alone, and a site's is that within a sphere whose radius is about 0.4 of its atom's shortest bond.", "A label such as Ir1 counts that element's sites, in the structure's order.", "The values with spin–orbit coupling rest on a further run, with no atom moved and the spins started along c. All the others leave it out."], "caution": "Some of these results are doubtful; see the notes after them.", "structure": {"cell": {"a": 4.433, "c": 9.863}, "sites": [["La", "2g", 0, 0.5, 0.2552], ["Ir", "1a", 0, 0, 0], ["Ir", "2g", 0, 0.5, 0.6103], ["Au", "1b", 0.5, 0.5, 0], ["As", "1c", 0.5, 0.5, 0.5], ["As", "1d", 0, 0, 0.5], ["As", "2g", 0, 0.5, 0.8588]], "relaxed_in": "r²SCAN", "starting_structure": "a calculated one from the Alexandria database"}, "values": {"magnetic_order": "ferromagnetic", "kind_of_order_is_decided_in_this_method": false, "net_moment_μB_per_formula_unit": 0.18, "magnetisation_T": 0.011, "site_moments_μB": {"Ir1": 0.13}, "spin_polarisation_at_fermi_level_percent": -14, "with_spin_orbit": {"sizes_of_spin_moments_μB": {"Ir": {"from": 0.0, "to": 0.14}}, "net_spin_moment_μB_per_formula_unit": 0.21}, "without_it_on_the_same_k_points": {"sizes_of_spin_moments_μB": {"Ir": {"from": 0.0, "to": 0.15}}, "net_spin_moment_μB_per_formula_unit": 0.24}, "list_of_orders": [{"order": "parallel spins", "energy_meV_per_magnetic_atom": -3.1}, {"order": "no moments", "energy_meV_per_magnetic_atom": 0}]}, "ground_state": {"method": "r²SCAN", "program": "dft", "energy_above_hull_meV_per_atom": 88}, "notes_on_the_results": {"notes": ["By their coarse meshes of k-points, the list's energies can be several meV off.", "The polarisation is averaged over about 0.1 eV, and is negative since it favours the minority spin.", "The magnetic order is undecided, since the lowest states are too close to rank with confidence. The values are for one of them. DFT often gives a metal weak moments that the real one lacks, so this one's may not be real.", "This is the lowest state found from nine collinear starts. The list's distances and energies, per magnetic atom, are from rougher runs with fewer k-points, on the structure relaxed from parallel spins. With the full k-points, and relaxed only where that promised a gain, the best other state lies 0.1 meV per magnetic atom higher. The atoms that count as magnetic here are 1/3 of the Ir."]}}